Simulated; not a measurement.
{"formula": "TlCe(CO3)2", "space_group": "C2/c", "property": "electric field gradients and quadrupole couplings", "method": {"name": "r²SCAN+U (U = 1 eV on Ce)", "program": "dft", "known_error": "In our tests on 74 crystals, none a known magnet or with a U, 83 quadrupole couplings lay typically 10% from the measured ones, but small ones can be far off, and in four salts with nearly degenerate d orbitals Fe's Mössbauer splittings were mostly 1.6 to 3 times too large."}, "notes": ["The gradients are for atoms at rest. Vzz is the tensor's principal value of largest size. A coupling is the size of eQVzz/h, for the isotope's tabulated quadrupole moment Q (Stone, IAEA, INDC(NDS)-0833, 2021). A site's number counts its element's sites in the structure's order.", "Spin–orbit coupling is left out, which can move the gradients at and beside Tl and Ce. In our tests it moved some heavy elements' by next to nothing, and Bi's in Bi₂Se₃ by over half.", "We haven't compared a gradient at Tl with measurement, so the known error doesn't cover it.", "The gradients are those of the magnetic state, whose order, uneven filling of the orbitals or slight distortion can give a site a gradient or an asymmetry that the structure's symmetry forbids. Where it makes a site's atoms differ, the largest is given. An NQR line leaves out the hyperfine field of that order, which would split it.", "The remaining notes are on the crystal's structure and ground state.", "In our tests on UO₂, CeO₂ and CeF₃, the gap in r²SCAN+U was about 1 to 3 eV too narrow (against the measured gaps in Chen and Kaltsoyannis, J. Phys. Chem. C 126, 11426, 2022; Lukens et al., Chemical Science, 2023; and Itoh et al., Journal of Luminescence, 2009).", "r²SCAN+U can choose the wrong magnetic order, or give one to a crystal that really has none."], "caution": "Some of these results are doubtful; see the notes after them.", "structure": {"cell": {"a": 8.986, "b": 9.786, "c": 7.208, "beta": 111.88}, "sites": [["Tl", "4e", 0, 0.1174, 0.25], ["Ce", "4e", 0, 0.6068, 0.25], ["C", "8f", 0.2314, 0.3835, 0.2609], ["O", "8f", 0.0915, 0.3851, 0.1153], ["O", "8f", 0.1716, 0.2146, 0.7192], ["O", "8f", 0.2356, 0.0158, 0.6161]], "relaxed_in": "r²SCAN+U (U = 1 eV on Ce)", "starting_structure": "a calculated one from the Alexandria database"}, "values": {"sites": {"Tl": {"Vzz_1e21_V_per_m2": -4.46, "asymmetry": 0.65}, "Ce": {"Vzz_1e21_V_per_m2": null}, "C": {"Vzz_1e21_V_per_m2": 2.89, "asymmetry": 0.2}, "O1": {"Vzz_1e21_V_per_m2": 11.9, "asymmetry": 0.67, "Vzz_axis": "towards a neighbouring C", "isotope": "17O", "quadrupole_coupling_size_MHz": 7.39, "highest_NQR_line_MHz": 2.07}, "O2": {"Vzz_1e21_V_per_m2": -12.1, "asymmetry": 0.93, "Vzz_axis": "at 90° to its shortest bond (to C)", "isotope": "17O", "quadrupole_coupling_size_MHz": 7.51, "highest_NQR_line_MHz": 2.01}, "O3": {"Vzz_1e21_V_per_m2": 10.8, "asymmetry": 0.98, "isotope": "17O", "quadrupole_coupling_size_MHz": 6.69, "highest_NQR_line_MHz": 1.78}}}, "ground_state": {"method": "r²SCAN+U", "program": "dft", "energy_above_hull_meV_per_atom": 0, "magnetic_order": "ferromagnetic", "kind_of_order_is_decided_in_this_method": false}, "notes_on_the_results": {"notes": ["In 10²¹ V/m², Vzz comes out as −6.33 (asymmetry 0.70) at Ce. That isn't given as a value, since the f shell may be partly filled, and this calculation can't be relied on for which of its orbitals are filled.", "By Löwdin's projections, O1's p orbital along the axis of Vzz holds 1.42 electrons, and the two across it 1.72 each on average; O2's p orbital along the axis of Vzz holds 1.81 electrons, and the two across it 1.53 each on average; O3's p orbital along the axis of Vzz holds 1.44 electrons, and the two across it 1.69 each on average. These counts move charge from anions to cations, so they compare only between sites with like neighbours, and to about 0.03 electron. In our tests such counts followed large changes of a gradient, but not always those of about 10%.", "Where the asymmetry is near 1, Vzz's sign and axis say little.", "The remaining notes are on the crystal's structure and ground state.", "The magnetic order is undecided, since the lowest states are too close to rank with confidence.", "The electrons with a U may settle in several states, and this is the lowest that a search found in this cell."]}, "run_times": {"this_property": ["r²SCAN+U single point with electric field gradients (20 atoms, 144 k-points, spin-polarised): 16 s on 16 vCPUs (AMD EPYC).", "r²SCAN+U single point (20 atoms, 144 k-points, spin-polarised): 20 s on 16 vCPUs (AMD EPYC).", "Together these used 9.6 vCPU-minutes."]}}